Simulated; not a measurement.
{"formula": "Nb4N5", "space_group": "I4/m", "property": "dilute substitutional solute", "of": {"solute": "O", "on_the_site_of": "N"}, "method": {"name": "r²SCAN supercell, relaxed in a fixed cell and corrected for its strain", "program": "dft", "known_error": "In pure non-magnetic metals, plain r²SCAN missed 22 measured heats of solution by 0.13 eV on average and up to 0.5, 32 changes of volume by 0.6 Å³ and up to 3.8, with transition metals' the worst, and 18 bindings with a vacancy by 0.07 eV and up to 0.2, and all three heats at saturation were 0.3 to 0.7 eV too high; no compound was checked."}, "notes": ["One atom of O took the place of one of N in a supercell of 72 atoms that repeats every 9.7 Å, and the atoms were relaxed in the fixed cell. Each of two unlike sites was calculated.", "An element's sites are numbered in the order in which the structure lists them."], "values": {"replaces": "N", "site": ["N", "8h", 0.1921, 0.5927, 0], "heat_of_solution_from_its_element_eV": -2.1, "chemical_potential_of_the_replaced_atom_for_that_heat_from_its_element_eV": -0.08, "heat_of_solution_at_saturation_eV": 1.05, "change_of_volume_Å3_per_solute_atom": 1.1}, "structure": {"cell": {"a": 6.879, "c": 4.28}, "sites": [["Nb", "8h", 0.1051, 0.2837, 0], ["N", "2a", 0, 0, 0], ["N", "8h", 0.1921, 0.5927, 0]], "relaxed_in": "r²SCAN", "starting_structure": "a measured one from the Crystallography Open Database"}, "ground_state": {"method": "r²SCAN", "program": "dft", "energy_above_hull_meV_per_atom": 26, "magnetic_order": "none"}, "notes_on_the_results": {"notes": ["Its heat of solution on N2 is −2.10 eV, counted from O₂ molecules, so dissolving it gives off heat. By these energies the host lies above a mixture of other phases, and so can't grow in equilibrium. The conditions that those would set stand in for its growth, with a chemical potential, counted from the element at 0 K, of −0.08 eV for N. Those conditions are richer in its gas than 1 bar at 1000 K, so that limit isn't kept here. The heat would be −1.86 eV on N1. At saturation the heat on N2 is 1.05 eV, with chemical potentials, counted from the elements at 0 K, of −3.16 eV for O and −0.08 eV for N, in equilibrium with solid Nb₅N₆ from the Materials Project, solid Nb₃N₅ from the Materials Project and solid NbON from the Materials Project. The higher the heat at saturation, the less dissolves there. The other elements' sites weren't calculated, and may be cheaper. The host lies 26 meV per atom above its competing phases of other formulas, and is taken as level with them for the chemical potentials, which is a convention: setting them by the host and some of those phases could move a heat by many times that much.", "With the O on N2, relaxing moves the nearest atoms: 5 Nb by 0.08 Å outwards on average. The O ends 0.04 Å off the site, and as nearest neighbours has 5 Nb at 2.23 to 2.28 Å. By the cell's stress and the host's bulk modulus, each atom of O would swell the crystal by 1.1 Å³, or 9% of a mean atom's volume. This state has no moments, and no run started with one on the solute.", "On N1 the O would change the volume by −0.2 Å³, and has 4 Nb at 2.16 Å.", "No site between the atoms was calculated. Each cell was relaxed again after the O had been pushed 0.3 Å off its place, so that no symmetry could hold it. That gained no more than 0.02 eV. A lower form may still have been missed. Zero-point motion and the entropy of vibrations are left out."]}, "run_times": {"this_property": ["Choice of a supercell: 3 s on 16 vCPUs (AMD EPYC).", "r²SCAN single point (9 atoms, 1,600 k-points): 28 s on 16 vCPUs (Intel Xeon).", "r²SCAN single point, 6 runs: from 19 s (72 atoms, 3×3×3 k-mesh, spin-polarised) to 2.8 min (72 atoms, 200 k-points) on 16 vCPUs (AMD EPYC), summing to 5.8 min.", "r²SCAN relaxation in a fixed cell, 6 runs (72 atoms, 3×3×3 k-mesh): from 17 s (5 steps) to 71 s (6 steps) on 16 vCPUs (AMD EPYC), summing to 4.6 min.", "Together these used 2.9 vCPU-hours.", "Its runs, timed or not, include those on the perfect crystal, but not any shared ones behind its elements' energies and its competing phases."]}}